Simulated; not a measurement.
{"formula": "InAlN2", "space_group": "Pna2_1", "property": "point defect", "of": {"defect": "N on In's site"}, "method": {"name": "r²SCAN supercell at one k-point, searched from several starting structures in PBEsol, corrected for its size, and set against HSE06's band edges", "program": "VASP 6.6.1, with our DFT code for the band edges and the permittivity, and pydefect 0.10.1 for the correction", "known_error": "This sort of defect wasn't checked systematically, but donors' levels deeper than 0.1 eV were 0.4 eV from measured ones on average, and anion vacancies' 0.6 eV; formation energies were 0.5 eV off for Schottky and Frenkel pairs, nearly all in halides, and a like calculation of neutral oxygen vacancies was 0.8 eV off."}, "notes": ["Charges from +2 to −4 were calculated, in a supercell of 64 atoms whose images lie 10.3 Å apart. There, at one mean-value k-point, away from Γ, VASP relaxed 26 defect structures with PBEsol, and then, with r²SCAN, the best at each charge that the defect held. A relaxation stops, often at its first step in the second functional, once it is predicted to gain under 4 meV more in the first or 8 meV in the second, and that gain is counted. One that runs out of steps may have up to 50 meV left. The size correction (after Kumagai and Oba) uses a static permittivity of 9.7 to 11.2 by axis.", "The remaining notes are on the crystal's structure and ground state.", "The gap in r²SCAN is typically 20 to 30% too narrow, by our tests."], "caution": "Some of these results are doubtful; see the notes after them.", "values": {"host_band_gap_eV": 2.78, "stable_charges": null, "transition_levels": [{"charges": "+2/0", "above_valence_band_eV": 1.2, "below_conduction_band_eV": 1.58}, {"charges": "0/-1", "above_valence_band_eV": 2.48, "below_conduction_band_eV": 0.29}], "formation_energy_with_fermi_level_at_valence_band_top_eV": {"+2": 4.38, "+1": 5.78, "0": 6.78, "-1": 9.26, "-2": 12.13}, "formation_energy_with_fermi_level_in_mid_gap_eV": 6.78, "growth_for_these_energies": {"chemical_potentials_from_elements_at_0_K_eV": {"N": -0.2, "In": 0.0}, "in_equilibrium_with": ["the phases into which the crystal would decompose, in its place", "elemental In", "solid AlN from the Materials Project"]}, "unpaired_electrons": {"+2": 0, "0": 0, "-1": 1}, "capture_of_a_carrier": {"charge_before": 1, "captures": "hole", "zero_phonon_line_eV": 1.4, "relaxation_energy_eV": 0.59, "mean_phonon_energy_meV": 63, "huang_rhys_factor": 9.4, "classical_barrier_to_nonradiative_capture_eV": 0.28, "emission_peak_if_radiative_eV": 0.81, "emission_width_at_300_K_eV": 0.5}}, "structure": {"cell": {"a": 5.714, "b": 6.646, "c": 5.359}, "sites": [["In", "4a", 0.0908, 0.1235, 0], ["Al", "4a", 0.0761, 0.6256, 0.0028], ["N", "4a", 0.0596, 0.6032, 0.3545], ["N", "4a", 0.1042, 0.147, 0.4061]], "relaxed_in": "r²SCAN", "starting_structure": "a calculated one from the Materials Project"}, "ground_state": {"method": "r²SCAN", "program": "our DFT code", "energy_above_hull_meV_per_atom": 14, "magnetic_order": "none"}, "notes_on_the_results": {"notes": ["Aligned by the mean electrostatic potential, HSE06's valence-band top lies 0.59 eV below r²SCAN's, and its conduction-band bottom 0.12 eV above r²SCAN's, whose gap is 2.07 eV with the supercell's settings. Unless it is said below, a deep level stays put while those edges move, so its depth changes by that edge's shift.", "The level (+2/0) takes more than one electron at once (negative U), and there the charge +1 lies 0.20 eV higher.", "At a charge of +2, it has 3 N at 1.36 to 1.40 Å, where In had 4 N at 2.15 to 2.18 Å (of which 1 N is now 3.05 Å away), and lies 0.8 Å off the site, and 2 N atoms have moved 0.6 to 0.8 Å towards the defect's site. At a charge of 0, it has 2 N at 1.35 Å, where In had 4 N at 2.15 to 2.18 Å (of which 2 N are now 3.02 to 3.22 Å away), and lies 1.0 Å off the site. At a charge of −1, with one unpaired electron and 67% of the atoms' spin on one N, it has 2 N at 1.46 Å, where In had 4 N at 2.15 to 2.18 Å (of which 2 N are now 2.96 to 3.26 Å away), and lies 1.0 Å off the site.", "By these energies the crystal can't form from N₂ at 1000 K and 1 bar (−1.03 eV for N), so, of the growths that its competing phases allow, the one that needs the least of that gas is taken, whether or not it is the best. These energies put the crystal 14 meV per atom above its competing phases of other formulas, which is within the functional's error, so it is taken as level with them, which narrows the chemical potentials' range or fixes them.", "At a charge of +1 the defect can capture a hole from the valence-band top, which frees 1.40 eV. The atoms then move, by 1.9 amu^½ Å in mass-weighted distance, and give 0.59 eV to phonons, so the emission peaks at 0.81 eV. Of that relaxation, 0.16 eV is the correction for the cell's size, mostly for the ions' polarisation beyond it. The motion and its forces are only those within the cell. By the forces that set off that motion, the phonons' mean energy is 63 meV, and so the Huang–Rhys factor is 9.4. That makes the band 0.45 eV wide at half its height in the cold, and 0.50 eV at 300 K. The two states' parabolas cross 0.28 eV up, which is the classical barrier to capture without light. Any error in HSE06's gap passes into these energies. This capture is at the level (+2/+1), 1.40 eV above the valence-band top and 1.38 eV below the conduction-band bottom. That isn't among the levels above, since the state at a charge of +1 misses being stable by 0.20 eV where it comes nearest. In that state, with one unpaired electron and 56% of the atoms' spin on one N, it has 3 N at 1.44 Å, where In had 4 N at 2.15 to 2.18 Å (of which 1 N is now 2.97 Å away), and lies 0.6 Å off the site. Stiff modes rule the phonons' mean energy, so the Huang–Rhys factor is a lower bound. In our tests in GaN, this method's emission peaks were 0.15 to 0.9 eV too low.", "A separate search, for the crystal's doping limits, found this defect lower, with a formation energy at the valence-band top of 3.66 eV at a charge of +3. So which charges are stable isn't settled, nor is any level or energy that this undercuts.", "These numbers aren't settled, and are only for information. The charges that came out stable are +2, 0 and −1.", "With the Fermi level at the valence-band top, the formation energy is 15.91 eV at a charge of −3 and 20.12 eV at −4. By these runs those charges are never stable, and in a larger cell the defect may not keep them.", "Only the nearest neighbours are listed, so longer bonds may be left out. HSE06 often makes so wide a gap too narrow, by a few tenths of an eV or, in the widest, by over 2 eV, so levels may lie further from one edge or both than is given, and one just inside the true gap may be missed. The edges' error also passes into the formation energies of charged states, and of those with a shallow or localised carrier."]}, "run_times": {"this_property": ["Our DFT code, r²SCAN single point (16 atoms, 48 k-points): 12 s on 4 vCPUs (Intel Xeon 6975P-C).", "Our DFT code, HSE06 single point with band energies (16 atoms, 54 k-points, bands at 2 k-points): 54 s on 16 vCPUs (AMD EPYC).", "Our DFT code, r²SCAN single point with band energies (16 atoms, 108 k-points, bands at 4 k-points): 10 s on 4 vCPUs (AMD EPYC 9R45).", "Our DFT code, r²SCAN DFPT Γ-point phonons, permittivity and Born charges with their ground state (16 atoms, 72 k-points, further k-points of its own for the field's response): 5 s on one H100 GPU.", "pydefect, finite-size charge corrections, 29 runs: 2 to 3 s each on 4 vCPUs (AMD EPYC), summing to 66 s.", "Its runs, timed or not, include those on the perfect crystal, and any on an element, but not those behind its hull of competing phases."]}}